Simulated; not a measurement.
{"formula": "Ag2Ga2Sn", "space_group": "C2/m", "property": "plasma frequency and Fermi velocity", "method": {"name": "r²SCAN", "program": "The DFT code and BoltzTraP2 26.3.1", "known_error": "In our tests on 28 metals, its plasma frequencies missed the measured ones by 13% in the median and were mostly too high, most of all in the magnets Fe and FeSn, at 1.7 and 2.6 times the measured."}, "notes": ["BoltzTraP2 interpolated the bands from 1663 irreducible k-points. The sums over the Fermi surface are at 300 K, without spin–orbit coupling. The plasma frequency is Drude's, unscreened. All electrons are taken to have one mean free path λ, which isn't calculated. Correlations that make electrons heavier are left out.", "The remaining notes are on the crystal's structure and ground state.", "r²SCAN puts grey tin, the reference for Sn, about 0.1 eV per atom too far below white tin, the metal (against the real difference in Mehl et al., arXiv:2010.07168). So a metal's formation energy can be about 0.1 eV too high for each Sn atom, as our fit to measured intermetallics also finds, with a wide scatter. That changes its energy above the hull only where elemental Sn is a competing phase."], "values": {"plasma_frequency_eV": 7.32, "rms_fermi_velocity_1e5_m_per_s": 11.7, "resistivity_times_mean_free_path_1e-16_ohm_m2": 11.2, "lowest_plasma_frequency_eV": 6.26, "highest_plasma_frequency_eV": 8.03, "resistivity_times_mean_free_path_along_best_axis_1e-16_ohm_m2": 9.66, "resistivity_times_mean_free_path_along_worst_axis_1e-16_ohm_m2": 13.9}, "structure": {"cell": {"a": 8.775, "b": 4.035, "c": 6.565, "beta": 122.96}, "sites": [["Ag", "4i", 0.1806, 0, 0.7556], ["Ga", "4i", 0.4013, 0, 0.5965], ["Sn", "2a", 0, 0, 0]], "relaxed_in": "r²SCAN", "starting_structure": "a calculated one from the Alexandria database"}, "ground_state": {"method": "r²SCAN", "program": "dft", "energy_above_hull_meV_per_atom": 129, "magnetic_order": "none"}, "notes_on_the_results": {"notes": ["The plasma frequency is 8.03 eV at 3° from the normal to the ab plane, 7.55 along b and 6.26 at 3° from a, with a root mean square of 7.32. On their own k-mesh, these sums have 0.29 states per eV and atom at the Fermi level.", "The resistivity times λ is 9.66 × 10⁻¹⁶ Ω m² at 2° from the normal to the ab plane, 10.8 along b and 13.9 at 2° from a, with a harmonic mean of 11.2."]}, "run_times": {"this_property": ["r²SCAN single point with band energies (5 atoms, 480 k-points, bands at 224 k-points): 19 s on 4 vCPUs (AMD EPYC).", "r²SCAN single point with band energies, 4 runs (5 atoms, 480 k-points): from 7 s (bands at 320 k-points) to 21 s (bands at 1,663 k-points) on 16 vCPUs, summing to 44 s.", "BoltzTraP2, band interpolation and Boltzmann transport, 3 runs (5 atoms, 4 bands): from 7 s (224 irreducible k-points) to 20 s (1,663 irreducible k-points) on 4 vCPUs (Intel Xeon), summing to 37 s.", "Together these used 15 vCPU-minutes."]}}